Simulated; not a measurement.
{"material": "amorphous SiO₂/largely crystalline HfO₂ with an oxide layer of 50% Gd and 50% Sc, at 3.6×10¹⁴ cations/cm²", "family": "thinner and thicker dipole layers between amorphous silica and largely crystalline hafnia", "design": {"dopant": "Gd", "codopant": "Sc", "share": 50, "cations": 4}, "added_cations_1e14_per_cm2": {"Gd": 1.81, "Sc": 1.81}, "method": "Learned potentials made this structure. NEP89 quenched the two films, and PET-MAD relaxed them, and then, with every mass set to 25 u, melted the middle of the stack at 5000 K, held it at 3200 K for 4.5 ps, cooled it to 1400 K in 9 ps and then to 100 K, and relaxed it. r²SCAN in VASP at 420 eV (PAW, Γ point, dipole correction) then relaxed it for up to 12 steps, towards 0.12 eV/Å. Atoms tagged 0 stayed where the potentials put them, and those tagged 2 moved as one body. A threshold shift is the vacuum step of a blank, which is the same stack with a layer of HfO₂, less this stack's. The learned potential is poor for open 4f shells, so it melted Y in place of Gd, and only the DFT relaxation tells the two apart. There Gd is trivalent, with its 4f electrons held in the core, so their levels are left out of the gap. Our DFT code has no PAW file of Eu, Gd or Yb with 4f in the core, so VASP calculated these cells. The undoped ones are our DFT code's. The blank's layer has as many cations as this one. What HSE06 adds to the blank is taken from a blank with eight. No cell was tested for whether bonds still join the silica to the hafnia.", "check_against_measurements": "At this dose the method failed its check. With La, Al and Y, mean shifts from the blank were 0.165 V off, where predicting no shift gives 0.166, though the three came out in the measured order. From the stack with no layer, which wasn't the check's zero, they were 0.05 V off. The measured values were interpolated or scaled from other doses, and the other elements and quantities are unchecked at this one. Measured with Gd alone, in other stacks: about −0.35 V from a cap of unknown dose, though +0.11 V without the gate's silicon overlayer (Caraveo-Frescas et al., Applied Physics Letters, 2012). Measured with Sc alone, in other stacks: −0.05 V for a whole film of its oxide, with fixed charge taken out (Adachi et al., ECS Transactions 11(4), 157, 2007).", "limits": "There is no silicon channel, gate metal or fixed charge, and the layer was put at the interface by hand. The potentials have no explicit long-range electrostatics. PET-MAD's energies favour large dipoles more than r²SCAN's do, so it probably exaggerates differences between layers. The slab's free faces can set its gap. The melt's height is fixed by an assumed volume for each oxide, which the added thickness mostly repeats.", "note": "This is one small glass. Its step scatters from glass to glass by 0.6 to 1.2 V, depending on the layer, so only the mean of many is a prediction. A state's shares are of its weight inside VASP's PAW spheres, and another division would give other shares.", "zero_of_the_shifts": "The blank only adds HfO₂ to HfO₂, which should shift nothing, yet its vacuum step lies 0.21 ± 0.05 V from that of the stack with no layer, for an unknown cause. So the zero of these shifts is unsure by about that much, and those from the blank were mostly more negative than the measured ones. This layer's mean shift is negative from the blank and positive from the stack with no layer, so the calculation doesn't show which way it moves a threshold.", "threshold_shift_of_all_cells_V": {"mean": -0.132, "standard_error": 0.083, "cells": 128, "mean_from_the_stack_with_no_layer": 0.081}, "r2SCAN": {"vacuum_step_hafnia_less_silica_eV": -2.038, "slab_gap_eV": 4.052, "highest_filled_state_shares": {"Si": 0.01, "O": 0.92, "Hf": 0.03, "Gd": 0.03, "Sc": 0.01}, "lowest_empty_state_shares": {"Si": 0.0, "O": 0.14, "Hf": 0.86, "Gd": 0.0, "Sc": 0.0}, "threshold_shift_V": 0.452, "largest_force_left_eV_per_angstrom": 0.115, "dopants": {"Gd": {"effective_coordination_number": 6.79, "oxygen_bond_angstrom": 2.38, "share_of_its_oxygens_on_Si": 0.33, "share_of_its_oxygens_on_Hf": 0.93}, "Sc": {"effective_coordination_number": 3.89, "oxygen_bond_angstrom": 2.008, "share_of_its_oxygens_on_Si": 0.33, "share_of_its_oxygens_on_Hf": 0.78}}, "Si_O_Si_bridges": 43, "oxygens_on_one_Si": 10, "O_O_bonds": 0}, "structure_from_the_learned_potentials": {"cell_angstrom": [10.5, 10.5, 28.0], "elements": "Si Si Si Si O Si O O O O O O O O Si O Si O O O O Si Si O Si O Si Si O Si O Si O O Si O O Si Si O Si O O O Si O Si O O O O O O O O Si O O O Si O O O O O O Si O O O Si O O O O Hf Hf Hf O O Hf O Hf O Hf O O Hf O O Hf Hf O O Hf Hf O O Hf Hf O O O O Hf O O Hf O Hf O O Hf O O O O O O O Hf O O O O Hf Hf O O O O O Hf Hf O O O O O O O O Hf Hf Gd Sc Gd O O O O O Sc O", "tags": "1011010101001010100110011001000000101001000111001101111100101101010111101222222221111221111221211111112211122121212122121112112122111222121222221111111111", "positions_angstrom": [[6.358, 0.084, 13.864], [0.029, 0.477, 6.469], [5.766, 3.019, 13.837], [2.994, 1.503, 10.22], [0.359, 4.674, 5.83], [8.329, 3.067, 11.813], [9.82, 3.483, 7.852], [8.589, 10.182, 10.173], [0.684, 6.24, 8.04], [7.759, 0.491, 14.659], [0.181, 1.954, 5.818], [3.672, 9.9, 8.121], [0.144, 7.12, 10.43], [10.15, 7.222, 5.841], [4.361, 3.961, 9.721], [7.643, 7.976, 5.919], [10.409, 5.888, 9.415], [6.54, 6.491, 7.717], [8.519, 3.264, 5.549], [6.856, 10.243, 12.322], [1.468, 8.566, 12.236], [5.299, 6.483, 8.729], [2.772, 0.63, 7.52], [4.328, 3.766, 13.833], [8.392, 10.395, 11.789], [7.267, 3.893, 7.771], [9.726, 9.904, 8.99], [1.706, 3.995, 10.993], [4.418, 3.445, 8.221], [9.18, 8.419, 6.346], [9.658, 9.838, 5.67], [4.358, 3.107, 6.65], [4.987, 6.878, 5.638], [2.139, 1.494, 8.748], [9.793, 5.075, 13.809], [1.559, 10.446, 6.678], [5.786, 9.415, 14.803], [0.732, 6.16, 6.41], [6.57, 6.749, 6.129], [5.06, 8.019, 9.416], [3.713, 6.039, 6.301], [9.44, 8.628, 7.965], [3.912, 6.239, 7.905], [4.35, 2.464, 10.431], [3.79, 9.097, 9.53], [1.729, 4.644, 12.435], [8.556, 4.02, 8.726], [9.779, 0.637, 7.914], [5.396, 1.408, 13.801], [0.664, 5.034, 14.737], [2.232, 6.563, 5.908], [1.88, 2.334, 11.116], [5.42, 5.23, 9.803], [0.207, 8.705, 14.82], [8.272, 3.276, 10.191], [9.41, 8.208, 13.884], [7.074, 5.351, 5.478], [8.817, 5.601, 9.049], [9.484, 4.025, 12.523], [9.993, 3.36, 6.241], [0.429, 4.511, 10.121], [3.547, 10.464, 10.529], [3.708, 4.437, 5.953], [0.555, 9.645, 9.87], [3.584, 1.677, 6.561], [0.864, 2.481, 15.325], [7.146, 3.866, 6.147], [2.952, 4.595, 10.137], [2.584, 8.094, 9.91], [9.591, 6.642, 13.382], [1.179, 8.352, 10.673], [5.812, 2.971, 5.916], [3.514, 2.419, 16.514], [0.744, 6.625, 22.469], [7.747, 6.624, 22.462], [4.247, 0.006, 20.991], [5.996, 2.67, 22.092], [7.746, 0.008, 20.993], [5.996, 4.141, 20.699], [9.499, 6.669, 20.506], [9.496, 2.67, 22.098], [4.219, 0.208, 18.789], [2.14, 8.404, 14.1], [6.43, 3.302, 17.822], [0.632, 9.3, 17.071], [5.998, 6.668, 20.506], [9.497, 4.141, 20.708], [0.61, 4.212, 16.759], [8.834, 1.494, 12.157], [0.87, 7.954, 18.569], [7.683, 9.546, 16.284], [7.747, 5.255, 20.989], [7.742, 3.818, 22.519], [0.755, 5.428, 18.722], [0.747, 5.257, 20.994], [4.472, 4.05, 17.316], [2.56, 5.052, 16.759], [6.463, 8.357, 17.345], [7.617, 4.479, 16.588], [2.597, 1.53, 18.365], [6.479, 3.356, 15.263], [0.908, 2.71, 18.165], [2.493, 1.421, 20.509], [2.495, 9.394, 20.708], [9.63, 1.466, 18.347], [2.198, 8.053, 16.416], [0.683, 0.172, 18.822], [0.744, 0.008, 20.994], [5.998, 1.418, 20.509], [5.849, 6.827, 18.377], [2.493, 6.672, 20.511], [8.716, 4.343, 14.804], [4.246, 5.256, 20.99], [5.851, 5.59, 16.763], [4.248, 6.622, 22.464], [4.202, 5.448, 18.83], [9.496, 9.392, 20.703], [4.247, 3.815, 22.517], [2.211, 0.234, 16.798], [5.997, 9.39, 20.702], [5.919, 1.462, 18.442], [7.811, 0.62, 18.854], [7.728, 5.813, 18.754], [0.746, 1.375, 22.469], [9.506, 5.525, 16.861], [9.6, 6.766, 18.415], [2.496, 2.67, 22.094], [9.578, 0.346, 16.617], [7.745, 9.066, 22.519], [0.743, 9.068, 22.52], [9.203, 8.459, 17.406], [3.233, 6.823, 14.056], [2.473, 6.744, 18.154], [2.495, 7.92, 22.096], [4.247, 9.065, 22.518], [0.747, 3.818, 22.522], [4.101, 7.9, 18.245], [7.747, 1.375, 22.468], [3.071, 10.072, 14.498], [4.246, 1.373, 22.463], [2.496, 4.142, 20.705], [9.496, 1.421, 20.512], [5.997, 7.918, 22.092], [9.495, 7.919, 22.092], [4.38, 9.433, 16.603], [2.567, 1.418, 15.119], [9.234, 2.031, 14.948], [9.068, 2.962, 17.028], [8.159, 8.242, 14.861], [6.892, 3.262, 12.6], [4.167, 2.782, 18.844], [6.086, 0.398, 16.832], [2.713, 4.994, 14.054], [9.268, 9.285, 12.629]]}, "structure_after_r2SCAN": {"cell_angstrom": [10.5, 10.5, 28.0], "elements": "Si Si Si Si O Si O O O O O O O O Si O Si O O O O Si Si O Si O Si Si O Si O Si O O Si O O Si Si O Si O O O Si O Si O O O O O O O O Si O O O Si O O O O O O Si O O O Si O O O O Hf Hf Hf O O Hf O Hf O Hf O O Hf O O Hf Hf O O Hf Hf O O Hf Hf O O O O Hf O O Hf O Hf O O Hf O O O O O O O Hf O O O O Hf Hf O O O O O Hf Hf O O O O O O O O Hf Hf Gd Sc Gd O O O O O Sc O", "tags": "1011010101001010100110011001000000101001000111001101111100101101010111101222222221111221111221211111112211122121212122121112112122111222121222221111111111", "positions_angstrom": [[6.138, 0.033, 13.587], [0.029, 0.477, 6.469], [5.719, 2.96, 13.734], [2.992, 1.484, 10.216], [0.359, 4.674, 5.83], [8.211, 3.06, 11.719], [9.82, 3.483, 7.852], [8.528, 10.201, 10.069], [0.684, 6.24, 8.04], [7.554, 0.382, 14.382], [0.181, 1.954, 5.818], [3.672, 9.9, 8.121], [0.115, 7.139, 10.383], [10.15, 7.222, 5.841], [4.342, 3.962, 9.714], [7.643, 7.976, 5.919], [10.405, 5.881, 9.406], [6.54, 6.491, 7.717], [8.519, 3.264, 5.549], [6.671, 10.225, 12.051], [1.355, 8.602, 12.152], [5.299, 6.483, 8.729], [2.772, 0.63, 7.52], [4.395, 3.852, 14.034], [8.24, 10.401, 11.654], [7.267, 3.893, 7.771], [9.726, 9.904, 8.99], [1.688, 3.944, 10.988], [4.418, 3.445, 8.221], [9.18, 8.419, 6.346], [9.658, 9.838, 5.67], [4.358, 3.107, 6.65], [4.987, 6.878, 5.638], [2.139, 1.494, 8.748], [9.62, 5.158, 13.652], [1.559, 10.446, 6.678], [5.558, 9.346, 14.488], [0.732, 6.16, 6.41], [6.57, 6.749, 6.129], [5.062, 8.017, 9.415], [3.713, 6.039, 6.301], [9.44, 8.628, 7.965], [3.912, 6.239, 7.905], [4.332, 2.464, 10.434], [3.794, 9.09, 9.524], [1.744, 4.485, 12.468], [8.556, 4.02, 8.726], [9.779, 0.637, 7.914], [5.227, 1.399, 13.532], [0.466, 5.092, 14.594], [2.232, 6.563, 5.908], [1.852, 2.28, 11.106], [5.398, 5.232, 9.81], [0.033, 8.707, 14.644], [8.223, 3.242, 10.124], [9.256, 8.212, 13.684], [7.074, 5.351, 5.478], [8.817, 5.601, 9.049], [9.376, 3.962, 12.476], [9.993, 3.36, 6.241], [0.403, 4.515, 10.156], [3.547, 10.447, 10.53], [3.708, 4.437, 5.953], [0.561, 9.679, 9.841], [3.584, 1.677, 6.561], [0.587, 2.52, 15.11], [7.146, 3.866, 6.147], [2.914, 4.566, 10.121], [2.575, 8.086, 9.874], [9.515, 6.691, 13.11], [1.155, 8.358, 10.596], [5.812, 2.971, 5.916], [3.255, 2.363, 16.234], [0.522, 6.573, 22.122], [7.525, 6.573, 22.115], [4.025, -0.046, 20.644], [5.774, 2.619, 21.745], [7.524, -0.044, 20.646], [5.774, 4.089, 20.352], [9.277, 6.618, 20.159], [9.274, 2.618, 21.752], [4.002, 0.169, 18.451], [2.0, 8.38, 13.975], [6.173, 3.259, 17.501], [0.395, 9.281, 16.787], [5.776, 6.617, 20.159], [9.275, 4.09, 20.361], [0.381, 4.163, 16.521], [8.671, 1.486, 12.086], [0.653, 7.904, 18.255], [7.485, 9.511, 16.02], [7.525, 5.204, 20.642], [7.52, 3.766, 22.172], [0.567, 5.392, 18.434], [0.525, 5.206, 20.648], [4.247, 3.991, 17.015], [2.38, 5.021, 16.449], [6.252, 8.293, 17.035], [7.456, 4.494, 16.378], [2.372, 1.489, 18.052], [6.695, 3.006, 15.043], [0.702, 2.653, 17.912], [2.271, 1.37, 20.162], [2.273, 9.342, 20.361], [9.42, 1.435, 18.028], [2.0, 8.033, 16.166], [0.445, 0.123, 18.519], [0.522, -0.044, 20.648], [5.776, 1.366, 20.162], [5.627, 6.759, 18.034], [2.271, 6.62, 20.164], [8.405, 4.624, 14.579], [4.024, 5.205, 20.643], [5.639, 5.504, 16.43], [4.026, 6.571, 22.118], [3.994, 5.393, 18.508], [9.274, 9.341, 20.356], [4.025, 3.764, 22.17], [1.909, 0.217, 16.499], [5.775, 9.338, 20.355], [5.701, 1.426, 18.116], [7.589, 0.584, 18.53], [7.506, 5.75, 18.417], [0.524, 1.324, 22.123], [9.329, 5.515, 16.631], [9.402, 6.766, 18.12], [2.274, 2.618, 21.748], [9.343, 0.342, 16.321], [7.523, 9.015, 22.172], [0.521, 9.016, 22.173], [8.978, 8.469, 17.164], [3.12, 6.832, 13.888], [2.264, 6.71, 17.854], [2.273, 7.869, 21.749], [4.025, 9.013, 22.172], [0.525, 3.766, 22.175], [3.9, 7.828, 17.953], [7.525, 1.324, 22.121], [2.904, 10.068, 14.27], [4.024, 1.322, 22.117], [2.274, 4.091, 20.359], [9.274, 1.369, 20.165], [5.775, 7.867, 21.745], [9.273, 7.868, 21.745], [4.18, 9.405, 16.316], [2.256, 1.395, 14.848], [8.879, 2.092, 14.64], [8.896, 3.007, 16.808], [7.989, 8.183, 14.64], [6.753, 3.279, 12.434], [3.938, 2.732, 18.534], [5.901, 0.364, 16.52], [2.645, 5.007, 14.093], [9.126, 9.315, 12.478]]}, "run_times": ["melt and quench of 2 cells with the learned potential PET-MAD, 64 runs (154 atoms): 2,725 to 5,747 s each on 4 vCPUs (AMD EPYC, Intel Xeon).", "r²SCAN relaxation in VASP, 128 runs (154 atoms): 889 to 4,118 s each on 16 vCPUs (AMD EPYC, Intel Xeon).", "HSE06 single point in VASP, 4 runs (154 atoms): 1,072 to 1,148 s each on 16 vCPUs (AMD EPYC, Intel Xeon)."]}